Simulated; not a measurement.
{"step": "cyclo[CH2CH2CH2CHCHCH]* → chd* + H*", "abbreviations": {"chd": "1,3-cyclohexadiene, C6H8"}, "face": "Rh(100)", "about": "Part of a network of reactions for the thermal atomic layer deposition of Rh on itself. The slab was cut from the crystal at rev-vdW-DF2's lattice (a = 3.811 Å), and is 7.6 Å thick, with its lowest 60% of atoms held. In rev-vdW-DF2 its surface energy is 14% above that of the lowest face that was tried, (111). In rev-vdW-DF2's tests of this slab with Cl, CO and an adatom, a finer k-mesh than the energies' moved an energy of adsorption by up to 0.01 eV (0.6%), a wider cell (where the site was the same) by 0.007 eV (0.4%), and more held layers by 0.02 eV (1.1%), where the percentages are of those energies' mean size.", "method": "Plane-wave PAW DFT in our DFT code. rev-vdW-DF2 made the structures and vibrations, from starts that learned potentials proposed, and r²SCAN+rVV10, optB88-vdW and RPBE are single points on those structures. optB88-vdW is close kin to rev-vdW-DF2, so their agreement shows little, and RPBE has no dispersion, so it binds large fragments too weakly. A star marks what is adsorbed. Each fragment is alone in its cell on a clean face, where a film that grows is crowded and rough. Energies are electronic, with no zero-point energy unless they say so. The slab is Rh80, with its lowest 48 atoms held, in a cell of 1.16 nm² by 25 Å, with a dipole correction. Its k-mesh is 2×2 shifted for structures and 3×3 for energies, which are extrapolated from a Gaussian smearing of 0.2 eV. Each energy had a search for lower electronic states. rev-vdW-DF2's also tested for a magnet, and the other methods have spin only where it found one. Wavenumbers are with the slab held still, so by the reduced mass the stretch of a bond to one of its atoms is too low, by up to about half where that atom is much the lighter. Reactants and products are each at their lowest found, and apart, from runs that aren't among those timed here. Atoms count as bonded within 1.22 times the sum of their covalent radii plus 0.1 Å, and hollows of different stacking aren't told apart.", "search": "The learned potential PET-MAD began 18 scans and 40 guesses with the bonds half made, and refined the lowest, which it also tried at 24 other places. Another learned potential climbed from 32 copies of the lowest tops. DFT tried 3 of the lowest paths, and a lower one may exist. Moves between sites and conformers are taken to be faster than the step. One calculator jumped between all these structures, which is the likely cause of any warning on its trajectory's energy.", "known_errors": ["Against 15 barriers of small molecules on Ru, Rh, Ir and NiAl, derived from measurements (three are those of functionals that match molecular beams, one of them RPBE), the mean absolute error was 0.41 eV (46% of the mean size) in rev-vdW-DF2, 0.50 (55%) in r²SCAN+rVV10, 0.35 (39%) in optB88-vdW and 0.16 (18%) in RPBE. On average rev-vdW-DF2 put the 7 from the gas 0.56 eV (77%) too low, the 5 splittings on the surface 0.29 eV (31%) too low and the 3 recombinations 0.28 eV (22%) too high. In rev-vdW-DF2, 29 differences between them of over 0.2 eV (0.87 on average) were 58% off, and 86% had the right sign. So rev-vdW-DF2 missed our pass mark (0.2 eV and 25%, with differences under 50% off and 85% right in sign). RPBE met it. Trends between faces are barely tested. No measured case had a halogen, a precursor or a large ligand, or was on Mo or a silicide.", "A random 162 steps were searched again on PET-MAD alone, about three times as hard and from another seed. In rev-vdW-DF2 its top was over 0.1 eV lower (about 14% of a typical barrier) in 24, and that much higher in 11. Only 10 of the lower ones were converged saddles that lead to the products, and those were at most 0.5 eV lower.", "As a test of the program alone, VASP made r²SCAN+rVV10 single points on the same structures for 1099 steps of smaller fragments without spin. Its barriers differed from our DFT code's by a mean 0.004 eV (0.6% of their mean size), and by at most 0.03."], "outcome": "The top is a saddle that was converged on DFT's forces, with a negative curvature along its mode. DFT relaxations from its two sides gave the structures before and after it. Those could stop at 0.05 eV/Å, so either may be a shelf and no true minimum.", "top_above_the_reactants_eV": {"rev-vdW-DF2": 0.3, "r²SCAN+rVV10": 0.25, "optB88-vdW": 0.41, "RPBE": 0.47, "range": "0.22 eV, 62% of their mean size (0.16 eV without RPBE)"}, "reaction_energy_eV": {"rev-vdW-DF2": -0.39, "r²SCAN+rVV10": -0.48, "optB88-vdW": -0.31, "RPBE": -0.16, "range": "0.32 eV, 96% of their mean size (0.17 eV without RPBE)", "signs": "agree"}, "rates": {"about": "By transition-state theory, at kT/h over the highest in free energy of the top and the two sides, with no tunnelling, diffusion or count of equivalent paths. Where two fragments meet, a constant is per site, and is to be multiplied by both coverages. The adsorbate's atoms vibrate harmonically on a rigid slab, with imaginary modes and those under 50 cm⁻¹ raised to that, which understates the entropy of what is loosely bound.", "°C": [200, 300, 400], "forward": {"rev-vdW-DF2_zero_point_change_to_the_top_eV": -0.14, "rev-vdW-DF2_prefactor_over_the_top_at_300_°C_per_s": "4.0e+12", "log10_rate_constant_per_s": {"rev-vdW-DF2": [10.9, 11.2, 11.5], "r²SCAN+rVV10": [11.4, 11.7, 11.9], "optB88-vdW": [9.7, 10.2, 10.6], "RPBE": [9.0, 9.7, 10.2], "range": [2.4, 2.0, 1.7], "range_without_RPBE": [1.7, 1.5, 1.3]}}, "backward": {"rev-vdW-DF2_zero_point_change_to_the_top_eV": -0.01, "rev-vdW-DF2_prefactor_over_the_top_at_300_°C_per_s": "7.4e+12", "log10_rate_constant_per_s": {"rev-vdW-DF2": [5.6, 6.9, 7.8], "r²SCAN+rVV10": [5.2, 6.6, 7.5], "optB88-vdW": [5.2, 6.5, 7.5], "RPBE": [6.2, 7.4, 8.2], "range": [1.0, 0.9, 0.7], "range_without_RPBE": [0.4, 0.4, 0.3]}}}, "in_rev-vdW-DF2": {"apart": {"cyclo[CH2CH2CH2CHCHCH]*": "C to 2 Rh; C to 1 Rh (×2); H to 1 Rh (×2)", "chd*": "C to 1 Rh (×4); H to 1 Rh", "H*": "H to 2 Rh"}, "along_the_path": {"before": {"eV_against_the_top_on_the_structures_mesh": -0.06, "parting_C5–H6_Å": 1.18, "bonded": "C to 2 Rh (×2); C to 1 Rh (×2); H to 1 Rh"}, "top": {"eV_against_the_top_on_the_structures_mesh": 0.0, "parting_C5–H6_Å": 1.43, "bonded": "C to 1 Rh (×4); H to 1 Rh"}, "after": {"eV_against_the_top_on_the_structures_mesh": -0.49, "parting_C5–H6_Å": 2.6, "bonded": "C to 2 Rh (×2); C to 1 Rh (×2); H to 3 Rh"}}, "at_the_top": {"bonds_to_the_slab_Å": {"C1–Rh(s)": [2.24], "C3–Rh(s)": [2.15], "C5–Rh(s)": [2.24], "H6–Rh(s)": [1.72], "C14–Rh(s)": [2.12]}, "own_bonds_Å": {"C1–C3": 1.47, "C3–C5": 1.47, "C5–C8": 1.53, "C8–C11": 1.53, "C1–C14": 1.44, "C11–C14": 1.52}, "bader_charge_e": -0.08, "bader_charges_e": {"C1": -0.12, "C3": -0.11, "C5": -0.06, "C8": 0.06, "C11": 0.04, "C14": -0.08}, "work_function_eV": {"clean": 5.37, "with_it": 4.31}, "d_band_centre_of_the_bonded_atoms_when_clean_eV": -1.69, "largest_move_of_a_slab_atom_Å": 0.19, "wavenumbers_cm-1": "653i 57 77 148 199 245 308 375 409 466 504 537 632 726 779 809 842 862 880 909 968 977 1036 1074 1095 1112 1152 1188 1249 1266 1310 1337 1340 1358 1389 1424 1590 2578 2810 2860 2910 2957 2980 3021 3026", "structure_Å": "C1 0.00 0.00 1.95; H2 0.47 1.00 2.11; C3 -1.46 -0.05 1.95; H4 -1.99 0.90 2.16; C5 -2.12 -1.28 2.42; H6 -2.39 -2.26 1.42; H7 -3.14 -1.12 2.79; C8 -1.28 -2.18 3.32; H9 -1.79 -3.14 3.49; H10 -1.24 -1.66 4.30; C11 0.14 -2.41 2.83; H12 0.12 -3.24 2.07; H13 0.77 -2.80 3.64; C14 0.78 -1.16 2.24; H15 1.83 -0.98 2.53; Rh(s) 0.66 -1.12 0.13; Rh(s) -2.13 -1.10 0.19"}}, "run_times": ["a search for a fragment's poses with the learned potential PET-MAD (95 atoms): 665 s on 16 vCPUs (AMD EPYC).", "a search for a step's saddles with the learned potential PET-MAD (95 atoms): 1,210 s on 16 vCPUs (AMD EPYC).", "rev-vdW-DF2 search for a saddle and its ends in our DFT code, with the learned potential PET-MAD choosing the steps (95 atoms): 1,590 s on 16 vCPUs (Intel Xeon).", "rev-vdW-DF2 relaxation of a slab in our DFT code (80 atoms): 67 s on 16 vCPUs (Intel Xeon).", "rev-vdW-DF2 single point on a slab in our DFT code, with a search for lower electronic states, 3 runs (80 to 95 atoms): 36 to 509 s each on 16 vCPUs (AMD EPYC).", "r²SCAN+rVV10 single point on a slab in our DFT code, with a search for lower electronic states, 2 runs (80 to 95 atoms): 157 to 632 s each on 16 vCPUs (AMD EPYC, Intel Xeon).", "optB88-vdW single point on a slab in our DFT code, with a search for lower electronic states, 2 runs (80 to 95 atoms): 62 to 129 s each on 16 vCPUs (AMD EPYC, Intel Xeon).", "RPBE single point on a slab in our DFT code, with a search for lower electronic states, 2 runs (80 to 95 atoms): 117 to 153 s each on 16 vCPUs (Intel Xeon).", "searches for saddles and their ends with a learned potential, and not DFT (95 atoms): 12 s on one shared H100.", "rev-vdW-DF2 force constants of an adsorbate by finite differences in our DFT code, 3 runs (95 atoms): 534 to 1,861 s each on 16 vCPUs (AMD EPYC, Intel Xeon)."]}